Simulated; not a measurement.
{"series": "Hf(MeCp)* (MeCp is methylcyclopentadienyl, C6H7), on the clean faces of conductors", "what_changes": "the face", "about": "These values are gathered from the members' own records, and the series may have further members that aren't given here. A pair of members is compared in the methods that have both. The methods disagree on it if two put it in opposite orders, each by more than any stated margin, and it's otherwise too close to tell if one is within that margin. Signs are counted likewise. A percentage is null where the mean size is within the margin. Agreement between methods doesn't show that they're right.", "quantities": [{"quantity": "the energy of Hf(solid) + 6 CH4(g) → Hf(MeCp)* + 8.5 H2(g), in eV", "methods_and_checks": ["Plane-wave PAW DFT. rev-vdW-DF2 made the structures and vibrations, from starts that learned potentials proposed, and r²SCAN+rVV10, optB88-vdW and RPBE are single points on those structures. optB88-vdW is close kin to rev-vdW-DF2, so their agreement shows little, and RPBE has no dispersion, so it binds large fragments too weakly. A star marks what is adsorbed. Each fragment is alone in its cell on a clean face, where a film that grows is crowded and rough. Energies are electronic, with no zero-point energy unless they say so. Against 9 binding energies of H, O and small molecules on Ru, Rh and Ir, derived from measurements, the mean absolute error was 0.33 eV (29% of the mean size) in rev-vdW-DF2, 0.49 (43%) in r²SCAN+rVV10, 0.33 (29%) in optB88-vdW and 0.29 (25%) in RPBE. In rev-vdW-DF2, all of them were too strong. RPBE's error is mostly that of NH₃ and two alkanes, which it binds too weakly or not at all. In rev-vdW-DF2, 7 differences between them of over 0.2 eV (0.61 on average) were 25% off, and 100% had the right sign. So rev-vdW-DF2 missed our pass mark (0.2 eV and 25%, with differences under 50% off and 85% right in sign). Trends between faces are barely tested. No measured case had a halogen, a precursor or a large ligand, or was on Mo or a compound. In all 26 whole reactions that were checked against tabulated enthalpies (of metal halides, carbonyls and RuO₄), all four methods put the way from the gaseous precursor to the film too far uphill, by a mean 1.6 to 1.9 eV a molecule (47% to 57% of the mean size). Their spread doesn't show this error, and how it's shared among the steps is unknown."], "members": [{"member": "HfN(100)", "rev-vdW-DF2": 5.67, "r²SCAN+rVV10": 6.15, "optB88-vdW": 5.48, "RPBE": 7.04}, {"member": "HfSi(210)", "rev-vdW-DF2": 4.82, "r²SCAN+rVV10": 5.55, "optB88-vdW": 4.82, "RPBE": 6.41}], "agreement": {"margin": 0.05, "all methods but RPBE": {"on_each_member's_sign": {"agree": 2, "disagree": 0}, "on_each_pair's_order": {"agree": 1, "disagree": 0}}, "all methods": {"on_each_member's_sign": {"agree": 2, "disagree": 0}, "on_each_pair's_order": {"agree": 1, "disagree": 0}}, "r²SCAN+rVV10 against rev-vdW-DF2": {"on_each_member's_sign": {"agree": 2, "disagree": 0}, "on_each_pair's_order": {"agree": 1, "disagree": 0}, "mean_difference": 0.605, "mean_absolute_difference_as_percent_of_the_mean_size": 11.5, "mean_absolute_difference_in_changes_between_members_as_percent_of_their_mean_size": 29.4}, "optB88-vdW against rev-vdW-DF2": {"on_each_member's_sign": {"agree": 2, "disagree": 0}, "on_each_pair's_order": {"agree": 1, "disagree": 0}, "mean_difference": -0.095, "mean_absolute_difference_as_percent_of_the_mean_size": 1.8, "mean_absolute_difference_in_changes_between_members_as_percent_of_their_mean_size": 22.4}, "RPBE against rev-vdW-DF2": {"on_each_member's_sign": {"agree": 2, "disagree": 0}, "on_each_pair's_order": {"agree": 1, "disagree": 0}, "mean_difference": 1.48, "mean_absolute_difference_as_percent_of_the_mean_size": 28.2, "mean_absolute_difference_in_changes_between_members_as_percent_of_their_mean_size": 25.9}}}]}